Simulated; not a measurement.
{"formula": "NaLiNbCl6", "space_group": "P-31c", "property": "orbital make-up of the electronic states", "method": {"name": "r²SCAN+rVV10, with Löwdin's projections of the states", "program": "our DFT code", "known_error": "In our tests on 61 crystals, our DFT code and VASP agreed within 0.05 eV on a centre and 1 point on a share nine times in ten, but another choice of orbitals often changes a share by 10 to 60% of itself, and typically moves a centre by 0.1 eV, or by 0.3 for an early metal's d and 0.7 for a metal's p."}, "notes": ["Our DFT code projects the states on free atoms' orbitals, made orthogonal by Löwdin's method, and our own script averages over energy, so counts and shares are approximate.", "A shell's centre is the mean energy of the middle 80% of its filled states, over all its element's atoms, and its marks are the means around their 10% and 90% points. Its count includes its share of the bonds, so a formally empty shell has one too.", "Energies are from the valence-band top, and states are counted down to −17 eV. A shell may have gaps between its marks, so its centre is a mean and needn't be a level. Weight in a distant band can pull a mark far out, and the centre too.", "The shares of the highest filled and the lowest empty state are means over any states that are degenerate with them. Those within 0.3 eV can differ, since a flatter band nearby can outweigh that state.", "The rest of the states lies in shells that aren't named, such as most elements' outer s, or in no orbital, as between the atoms. Most metals' empty p shells aren't projected on, so their neighbours' counts and shares take in part of that weight.", "The remaining notes are on the crystal's structure and ground state.", "Without a U, the gap in r²SCAN+rVV10 of a compound with moments on an open d shell can be several times too narrow.", "r²SCAN+rVV10 can choose the wrong magnetic order, or give one to a crystal that really has none."], "caution": "The crystal's structure or ground state is in some doubt; see the notes after the results.", "structure": {"cell": {"a": 6.348, "c": 11.951}, "sites": [["Na", "2b", 0, 0, 0], ["Li", "2c", "1/3", "2/3", 0.25], ["Nb", "2d", "2/3", "1/3", 0.25], ["Cl", "12i", 0.0131, 0.3637, 0.6331]], "relaxed_in": "r²SCAN+rVV10", "starting_structure": "a calculated one from the Alexandria database"}, "values": {"filled_shells": {"Nb 4d": {"electrons_per_atom": 3.5, "centre_eV": null, "lower_mark_eV": null, "upper_mark_eV": -0.2}, "Cl 3p": {"electrons_per_atom": 5.5, "centre_eV": -3.93, "lower_mark_eV": -5.4, "upper_mark_eV": -2.7}}, "shares_within_0.3_eV_of_the_valence_band_top_percent": {"Nb 4d": 68, "Cl 3p": 27, "the rest": 4}, "shares_within_0.3_eV_of_the_conduction_band_bottom_percent": {"Nb 4d": 73, "Cl 3p": 23, "the rest": 4}, "shares_of_the_highest_filled_state_percent": {"Nb 4d": 66, "Cl 3p": 32, "the rest": 2}, "shares_of_the_lowest_empty_state_percent": {"Nb 4d": 75, "Cl 3p": 20, "the rest": 6}, "other_spins_edge_below_the_valence_band_top_eV": 2.49, "other_spins_edge_above_the_conduction_band_bottom_eV": 0.45, "top_and_bottom_have_opposite_spins": false}, "ground_state": {"method": "r²SCAN+rVV10", "program": "our DFT code", "energy_above_hull_meV_per_atom": 20, "magnetic_order": "ferromagnetic", "kind_of_order_is_decided_in_this_method": false}, "notes_on_the_results": {"notes": ["Part of Nb 4d lies far down, among the s bands, which pull its lower mark down to −11.4 eV, and can pull its centre too, which comes out at −4.49 eV, so neither is given as a value.", "The remaining notes are on the crystal's structure and ground state.", "The magnetic order is undecided, since the lowest states are too close to rank with confidence.", "A distortion to a lower symmetry strains the crystal by up to 0.6% and shifts atoms by up to 0.02 Å, which is averaged out in the structure that is given."]}, "run_times": {"this_property": ["Our DFT code, r²SCAN+rVV10 single point with density of states (18 atoms, 108 k-points, 500-point k-mesh for the density of states, spin-polarised): 2.1 min on 16 vCPUs (Intel Xeon)."]}}